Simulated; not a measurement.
{"guest": "Si", "face": "Ni(100)", "about": "Si on the face and between the atoms under it. That bears on whether it gathers at the face of a growing film of Ni, or is buried in it.", "coverage": "1 Si atom in the cell, or 1.8 on each nm²", "method": "Plane-wave PAW DFT in VASP 6.6.1, with its usual datasets at 450 eV. rev-vdW-DF2 made the structures, from the proposals of the learned potential PET-MAD. RPBE, BEEF-vdW and r²SCAN+rVV10 are single points on those, with all lengths scaled to each one's own lattice. The face is an ideal one, in a small cell with no other defect, and energies are electronic unless they say otherwise. The slab is Ni63, 10.4 Å thick with its lowest 18 atoms held, in a cell of 0.55 nm² by 24 Å. Its k-mesh is 3×3 for structures and 5×5 for energies, which are extrapolated from a Gaussian smearing of 0.2 eV, and have a dipole correction. The slab is a ferromagnet in every run, and rev-vdW-DF2's nonlocal term has its form for spin. Against rev-vdW-DF2's, lengths are +1.8% in RPBE, +1.2% in BEEF-vdW, -0.6% in r²SCAN+rVV10. A depth is measured from the surface that a ball of radius 4 Å traces as it rolls over the film's nuclei. An atom is on the face where that is negative, shallow down to 2.15 Å, and deep from there to 4.3 Å.", "search": "PET-MAD relaxed 46 starts of the atom, on the face and under it, and found 3 minima that leave the other atoms on their sites. DFT relaxed the lowest few of each zone, and also started in up to three shallow holes where PET-MAD has no minimum. A zone's state is the lowest that ended there. Any structure in which whole planes of the film had slid was set aside, even if lower, since these values are for the unfaulted film. PET-MAD then tried 96 bands between near minima, and 48 pushes of the atom. A top is the highest saddle that DFT converged on the lowest route that was found between two states, and was followed down on both sides. A route may begin at any site on the face whose depth is less than −0.8 Å, since moves along the face are taken to be easier. A lower state or route may exist, and a hop this near the face needn't have the bulk's barrier. Last, as a test, each buried state with a film atom over 0.6 Å off its clean site was shaken at random, by about 0.08 Å an atom, and relaxed again. One such shake can miss an unstable state.", "known_errors": ["Our check against measurements, mostly quoted ones, had only lone atoms in pure metals, with no halogen and only two on a lattice site. It added the interstitials' zero-point energies. For the deepest H's energy against the enthalpy of solution in the bulk, in 14 cases (H), rev-vdW-DF2 was off by a mean 0.11 eV (24% of their mean size), and by 21% in the changes between them, which met our mark. The first figure is 42% in RPBE, 52% in BEEF-vdW and 23% in r²SCAN+rVV10. For the face's state against the deepest, beside the enthalpy of segregation, in 15 cases (C, S, Si and H), rev-vdW-DF2 was off by a mean 0.29 eV (23% of their mean size), and by 56% in the changes between them, which missed our mark. The first figure is 25% in RPBE, 25% in BEEF-vdW and 30% in r²SCAN+rVV10. Those on a lattice site were off by 0.70 eV (50%) and 0.75 eV (79%), against measurements that we had marked beforehand as weak.", "For the barriers against measured ones, most of which are of diffusion in the bulk and were set beside the inner hop's, in 15 cases (C, H, N and O), rev-vdW-DF2 was off by a mean 0.24 eV (18% of their mean size), and by 34% in the changes between them, which missed our mark. The first figure is 17% in RPBE, 19% in BEEF-vdW and 19% in r²SCAN+rVV10.", "In random samples, the differences between a case's states and tops moved by a mean 0.01 eV (1% of their mean size) and at most 0.10 eV, in 174 cases, with two more k-points each way in rev-vdW-DF2. Lone atoms' formation energies then moved by a mean 0.01 eV (1% of their mean size) and at most 0.14 eV, in 171 cases. The Bader charges' grid wasn't tested.", "Our DFT code, a second code with its own datasets, differed on the energies between states and tops by a mean 0.02 eV (1% of their mean size) and at most 0.14 eV, in 122 cases, and in r²SCAN+rVV10 by a mean 0.02 eV (1% of their mean size) and at most 0.15 eV, in 122 cases. It didn't repeat the formation energies.", "On lattice sites, a larger slab moved those differences in rev-vdW-DF2 by a mean 0.11 eV (13% of their mean size) and at most 0.53 eV, in 18 cases, and the formation energies by a mean 0.09 eV (5% of their mean size) and at most 0.59 eV, in 20 cases.", "Between the atoms, a larger slab moved those differences in rev-vdW-DF2 by a mean 0.08 eV (4% of their mean size) and at most 0.37 eV, in 9 cases, and the formation energies by a mean 0.05 eV (4% of their mean size) and at most 0.20 eV, in 9 cases.", "With three times the starts, on the same potential, 1 of 119 states and 1 of 15 tops were new or over 0.05 eV lower."], "states": {"on the face": {"formation_energy_eV": {"from": "solid Si", "rev-vdW-DF2": -1.25, "RPBE": -1.11, "BEEF-vdW": -1.06, "r²SCAN+rVV10": -1.24, "range": "0.19 eV, 16% of their mean size", "signs": "agree"}, "in_rev-vdW-DF2": {"depth_Å": -1.73, "height_over_the_clean_face's_outermost_atoms_Å": 1.37, "nearest_neighbours_Å": {"Ni": [2.23, 2.23, 2.23, 2.24]}, "bader_charge_e": 0.54, "largest_move_of_a_film_atom_Å": 0.08, "strain_energy_of_the_film_without_its_guests_on_the_structures_mesh_eV": 0.07, "change_of_the_cell's_moment_μB": -1.5, "wavenumbers_cm-1": "260 263 283", "it_and_its_neighbours_Å": "Si 0.00 0.00 1.37; Ni -1.27 -1.27 0.05; Ni -1.27 1.27 0.05; Ni 1.27 -1.27 0.05; Ni 1.27 1.27 0.05"}}, "shallow": "No minimum was found that leaves the other atoms on their sites. DFT's starts there ended 3 with one of the film's atoms moved by over 1.5 Å. The lowest structure at that depth, with one of the film's atoms moved by over 1.5 Å, lies +0.10 eV from the state on the face, in rev-vdW-DF2 on the structures' mesh.", "deep": {"formation_energy_eV": {"from": "solid Si", "rev-vdW-DF2": 1.95, "RPBE": 1.72, "BEEF-vdW": 1.81, "r²SCAN+rVV10": 2.42, "range": "0.70 eV, 35% of their mean size", "signs": "agree"}, "energy_over_that_on_the_face_eV": {"rev-vdW-DF2": 3.2, "RPBE": 2.83, "BEEF-vdW": 2.86, "r²SCAN+rVV10": 3.67, "range": "0.84 eV, 27% of their mean size", "signs": "agree"}, "in_rev-vdW-DF2": {"depth_Å": 3.72, "height_over_the_clean_face's_outermost_atoms_Å": -3.89, "nearest_neighbours_Å": {"Ni": [2.02, 2.11, 2.11, 2.11, 2.11, 2.39]}, "bader_charge_e": 1.24, "largest_move_of_a_film_atom_Å": 0.7, "strain_energy_of_the_film_without_its_guests_on_the_structures_mesh_eV": 3.47, "change_of_the_cell's_moment_μB": -2.6, "wavenumbers_cm-1": "401 406 464", "it_and_its_neighbours_Å": "Si 0.00 0.00 -3.89; Ni 0.00 -0.01 -5.90; Ni -1.40 1.40 -3.16; Ni 1.40 1.40 -3.16; Ni 1.40 -1.41 -3.16; Ni -1.40 -1.41 -3.16; Ni 0.00 0.00 -1.50"}}}, "barriers": {"rates": "By transition-state theory for one atom, at kT/h over the highest in free energy of the top and the two states, with no tunnelling or count of equivalent paths. Only that atom vibrates, harmonically and as in rev-vdW-DF2, with modes under 50 cm⁻¹ raised to that. At a top it has the two modes across its own motion.", "°C": [200, 300, 400], "from the face to the deep state": {"route": "PET-MAD's route has 8 saddles, of which DFT tried the highest 3. DFT tried the tops of 2 routes.", "inward": {"barrier_eV": {"rev-vdW-DF2": 3.32, "RPBE": 2.95, "BEEF-vdW": 2.98, "r²SCAN+rVV10": 3.82, "range": "0.87 eV, 27% of their mean size"}, "rev-vdW-DF2_zero_point_change_to_the_top_eV": 0.0, "rev-vdW-DF2_prefactor_at_300_°C_per_s": "3.5e+12", "log10_rate_constant_per_s": {"rev-vdW-DF2": [-22.8, -16.6, -12.3], "RPBE": [-18.9, -13.4, -9.6], "BEEF-vdW": [-19.2, -13.7, -9.8], "r²SCAN+rVV10": [-28.1, -21.0, -16.0], "range": [9.2, 7.6, 6.4]}}, "outward": {"no_single_barrier_or_rate": "In rev-vdW-DF2 on the structures' mesh, the route passes a minimum 2.83 eV under this state, at a depth of 3.3 Å, from which it has to climb 2.75 eV. That minimum would hold the atom, and the top's height wouldn't give the time that this way takes.", "top_over_this_state_eV": {"rev-vdW-DF2": 0.12, "RPBE": 0.12, "BEEF-vdW": 0.12, "r²SCAN+rVV10": 0.15, "range": "0.03 eV, 24% of their mean size"}}, "top_in_rev-vdW-DF2": {"depth_Å": 3.56, "height_over_the_clean_face's_outermost_atoms_Å": -3.68, "nearest_neighbours_Å": {"Ni": [2.04, 2.07, 2.12, 2.12, 2.28, 2.37, 2.42, 2.42]}, "bader_charge_e": 1.15, "largest_move_of_a_film_atom_Å": 1.08, "strain_energy_of_the_film_without_its_guests_on_the_structures_mesh_eV": 3.72, "change_of_the_cell's_moment_μB": -2.6, "wavenumbers_cm-1": "390 413", "it_and_its_neighbours_Å": "Si 0.00 0.00 -3.68; Ni -1.35 1.35 -2.95; Ni 0.64 -0.64 -5.53; Ni -0.95 -1.84 -3.22; Ni 1.84 0.95 -3.22; Ni 0.42 -0.41 -1.48; Ni 1.66 -1.66 -3.36; Ni -1.89 -0.52 -5.10; Ni 0.52 1.89 -5.10"}, "minima_on_its_two_sides_in_rev-vdW-DF2": {"outer": {"is": "with one of the film's atoms moved by over 1.5 Å", "depth_Å": 3.31, "eV_against_the_top_on_the_structures_mesh": -2.96}, "inner": {"is": "deep", "depth_Å": 3.72, "eV_against_the_top_on_the_structures_mesh": -0.13}}}}, "doubts": ["Some of these results are doubtful; see the notes after them."], "notes_on_the_results": {"doubts": ["The deep state isn't the lowest that was found. A structure with one of the film's atoms moved by over 1.5 Å lies 2.83 eV lower, in rev-vdW-DF2 on the structures' mesh, and such structures weren't sought for themselves."]}, "run_times": ["rev-vdW-DF2 single points on a crystal at several volumes in VASP, 2 runs (1 to 2 atoms): 356 to 395 s each on 16 vCPUs (AMD EPYC).", "RPBE single points on a crystal at several volumes in VASP, 2 runs (1 to 2 atoms): 23 to 41 s each on 16 vCPUs (AMD EPYC).", "BEEF-vdW single points on a crystal at several volumes in VASP, 2 runs (1 to 2 atoms): 380 to 395 s each on 16 vCPUs (AMD EPYC).", "r²SCAN+rVV10 single points on a crystal at several volumes in VASP, 2 runs (1 to 2 atoms): 106 to 367 s each on 16 vCPUs (AMD EPYC).", "a search with the learned potential PET-MAD, 5 runs (63 to 64 atoms): 17 to 8,821 s each on 16 vCPUs (Intel Xeon).", "rev-vdW-DF2 relaxation of a slab in VASP, with the learned potential PET-MAD choosing the steps, 8 runs (63 to 64 atoms): 2,175 to 6,947 s each on 16 vCPUs (AMD EPYC, Intel Xeon).", "rev-vdW-DF2 single point on a slab in VASP, with Bader's charges by critic2, 4 runs (63 to 64 atoms): 3,148 to 5,827 s each on 16 vCPUs (AMD EPYC, Intel Xeon).", "RPBE, BEEF-vdW and r²SCAN+rVV10 single points on a slab in VASP, 4 runs (63 to 64 atoms): 9,291 to 28,860 s each on 16 vCPUs (AMD EPYC, Intel Xeon).", "rev-vdW-DF2 test for spin, force constants of a guest, and single point without it in VASP, 3 runs (64 atoms): 2,855 to 3,943 s each on 16 vCPUs (AMD EPYC).", "rev-vdW-DF2 search for a saddle in VASP, with the learned potential PET-MAD choosing the steps, 4 runs (64 atoms): 3,413 to 7,572 s each on 16 vCPUs (AMD EPYC, Intel Xeon).", "rev-vdW-DF2 relaxations from a saddle's two sides in VASP, with the learned potential PET-MAD choosing the steps (64 atoms): 18,040 s on 16 vCPUs (Intel Xeon)."]}